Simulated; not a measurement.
{"formula": "Cu2SnS3", "space_group": "Cc", "property": "lattice thermal conductivity", "of": {"temperature_K": 300}, "method": {"name": "the phonons' Boltzmann equation with three-phonon, four-phonon and isotope scattering but none by electrons, and wave-like tunnelling between branches, on forces from r²SCAN", "program": "The DFT code, phono3py 4.13 and FourPhonon 1.3, with our own scripts for the force constants", "known_error": "In our test of r²SCAN near 300 K on 44 crystals that are bonded in three dimensions, it lay typically 13% above single crystals' measured values and 50% above polycrystals', and one in ten was off by a factor of 2. None of those was a metal or a magnet, or held hydrogen."}, "notes": ["The conductivity is a mean over directions, for the perfect lattice as it is at 0 K, whether or not that survives to this temperature.", "The force constants were fitted to the forces in 142 randomly displaced supercells, without the long-range forces of Born charges, which need a gap.", "In r²SCAN the crystal has no gap, or one of under 0.1 eV. Heat that electrons carry, which is most of a good metal's, is left out, and so is their scattering of phonons. In our test, InAs, InSb and black phosphorus, whose calculated gaps are under 0.1 eV, came within 13% of their measured conductivities. Cu, TiC and θ-TaN came within 15% of the lattice's part in published calculations that have that scattering, but W was 4 times as high. Al was about 2 to 3.5 times as high as published even without it. TiN, HfN, TaC and NbC, which were checked for their high values, were 4 to 9 times as high as published lattice parts.", "The strongest bonds set the cubic forces' share, which says little of a loosely held atom.", "The carriers' medians are weighted by the heat that each mode carries, and that of the free path needn't be the product of the other two. These medians follow whichever modes still carry the heat, so more scattering can raise them.", "Branches are counted from the lowest at each wavevector.", "The phonons' mesh has 810 wavevectors, and a listed mode's share of the heat is that of all its equivalent wavevectors together. The modes nearest Γ also stand for the longer waves that the mesh misses, so their shares, and those of the lowest frequencies, depend on the mesh. The four-phonon rates are sampled at random, so the lifetime and share of a mode that is scattered mostly that way can be far off.", "Tunnelling between branches is in the conductivity, and is left out of the shares of the heat and of the medians. Tunnelling isn't calculated again for any figure in grains, with one isotope or without four-phonon scattering.", "The grains' walls are taken to scatter every phonon.", "The heat capacity and the diffusivity too are the vibrations' alone.", "The supercells' electrons are smeared by 0.2 eV, which weakens any anomaly that comes from the Fermi surface.", "Wavevectors q are in the reciprocal axes of the conventional cell.", "The values leave out spin–orbit coupling.", "The remaining notes are on the crystal's structure and ground state.", "r²SCAN puts Cu's and Ag's filled d levels too high, so such a compound's gap is typically 0.6 to 1.1 eV too narrow, and can close."], "values": {"conductivity_W_per_m_K": 5.9, "conductivity_by_axis_W_per_m_K": {"a": 6.1, "b": 5.6, "c": 6.1}, "principal_conductivities_W_per_m_K": [5.6, 5.8, 6.2], "isotopically_pure_conductivity_W_per_m_K": 5.9, "conductivity_in_100_nm_grains_W_per_m_K": 2.8, "lattice_thermal_diffusivity_mm2_per_s": 3.1, "isochoric_heat_capacity_MJ_per_m3_K": 1.91, "heat_carriers": {"median_free_path_nm": 150, "median_speed_km_per_s": 2.5, "median_lifetime_ps": 56, "percent_of_heat_capacity_that_carries_half_the_heat": 0.44}, "frequency_below_which_heat_is_carried_cm-1": {"50%": 33, "90%": 73}, "percent_of_heat_by_frequency_cm-1": {"0 to 20": 19, "20 to 30": 20, "30 to 40": 24, "40 to 50": 14, "50 to 60": 8, "60 to 70": 4, "70 to 80": 3, "80 to 90": 2, "90 to 100": 2, "over 100": 4}, "percent_of_heat_by_branch": {"1": 37, "2": 31, "3": 19, "4": 1, "5": 1, "6": 1, "7 to 36": 10}, "modes_that_carry_the_most_heat": [{"branch": 3, "at": "q = (0, 1/5, 0)", "equivalent_wavevectors": 2, "frequency_cm-1": 29, "speed_km_per_s": 4.9, "lifetime_ps": 120, "percent_of_heat": 3.8}, {"branch": 3, "at": "q = (0, 0, 1/9)", "equivalent_wavevectors": 2, "frequency_cm-1": 30, "speed_km_per_s": 5.0, "lifetime_ps": 86, "percent_of_heat": 2.8}, {"branch": 3, "at": "q = (1/9, 0, 0)", "equivalent_wavevectors": 2, "frequency_cm-1": 31, "speed_km_per_s": 5.1, "lifetime_ps": 71, "percent_of_heat": 2.5}, {"branch": 1, "at": "q = (1/9, 1/5, 0)", "equivalent_wavevectors": 4, "frequency_cm-1": 19, "speed_km_per_s": 2.8, "lifetime_ps": 130, "percent_of_heat": 2.4}, {"branch": 1, "at": "q = (0, 1/5, 1/9)", "equivalent_wavevectors": 4, "frequency_cm-1": 19, "speed_km_per_s": 3.0, "lifetime_ps": 110, "percent_of_heat": 2.3}, {"branch": 1, "at": "q = (0, 0, 1/9)", "equivalent_wavevectors": 2, "frequency_cm-1": 13, "speed_km_per_s": 2.4, "lifetime_ps": 260, "percent_of_heat": 2.0}, {"branch": 2, "at": "q = (1/9, 0, 0)", "equivalent_wavevectors": 2, "frequency_cm-1": 14, "speed_km_per_s": 2.5, "lifetime_ps": 240, "percent_of_heat": 2.0}, {"branch": 3, "at": "q = (1/9, 0, −1/9)", "equivalent_wavevectors": 2, "frequency_cm-1": 31, "speed_km_per_s": 4.4, "lifetime_ps": 74, "percent_of_heat": 2.0}], "heat_capacity_weighted_anharmonic_linewidth_percent_of_frequency": 2.6, "cubic_forces_at_classical_thermal_displacements_percent_of_harmonic": 24, "four_phonon_percent_of_heat_carrying_phonons_scattering": 17, "tunnelling_percent_of_conductivity": 3}, "measured": ["Measured: thermal conductivity 2.38 W/(m K) (polycrystal, 94% dense, 323 K, less the electrons' part, laser flash)."], "structure": {"cell": {"a": 6.642, "b": 11.502, "c": 6.665, "beta": 109.64}, "sites": [["Cu", "4a", 0, 0.0819, 0], ["Cu", "4a", 0.0098, 0.2477, 0.4995], ["Sn", "4a", 0.0211, 0.4072, 0.0168], ["S", "4a", 0.371, 0.0904, 0.1171], ["S", "4a", 0.3756, 0.2606, 0.6352], ["S", "4a", 0.4062, 0.4155, 0.1353]], "relaxed_in": "r²SCAN", "starting_structure": "a measured one from the Crystallography Open Database"}, "ground_state": {"method": "r²SCAN", "program": "dft", "energy_above_hull_meV_per_atom": 19, "magnetic_order": "none"}, "notes_on_the_results": {"notes": ["The direction of the lowest principal value lies along b.", "The conductivity would be 21% higher without four-phonon scattering, and unchanged in the relaxation-time approximation.", "Our own correction for the longest sound waves, which phono3py's mesh samples poorly, gives 16% of the conductivity.", "A separate calculation of its harmonic spectrum, by frozen waves, found no imaginary mode at its own wavevectors."]}, "run_times": {"this_property": ["Drawing of randomly displaced supercells: 2 s on 4 vCPUs (Intel Xeon).", "r²SCAN single point, 146 runs: from 12 s (36 atoms, 24 k-points) to 74 s (60 atoms, 48 k-points) on 16 vCPUs, summing to 74 min.", "phono3py and FourPhonon, phonon Boltzmann transport with three-phonon scattering and randomly sampled four-phonon processes, after a fit of force constants to given forces (12 atoms, 810 three-phonon q-points): 7.8 min on 16 vCPUs (Intel Xeon).", "Together these used 22 vCPU-hours."]}}